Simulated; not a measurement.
{"formula": "FeGe", "space_group": "P2_13", "property": "relaxed structure and ground state", "method": {"name": "optB88-vdW", "program": "VASP 6.6.1", "in_general": "The crystal is relaxed with density functional theory in VASP, a plane-wave PAW code, using optB88-vdW, a nonlocal van der Waals functional, with spin. DFT starts from a learned potential's guess (PET-MAD or PET-OMat) where that lies near the starting structure, and from the starting structure too where the guess goes far. A few collinear magnetic orders are tried wherever a moment survives, and the relaxation keeps the starting symmetry unless such an order lowers it. All this is at 0 K, for perfectly ordered crystals, without zero-point energy, spin–orbit coupling or a Hubbard U. VASP gives the energies, forces and stresses, and our own optimiser moves the atoms and the cell, with the stress corrected for the finite cutoff.", "caveats": ["This functional's exchange is a GGA's, which makes a magnetic insulator's gap far too narrow, or closes it. In our test rev-vdW-DF2 gave NiCl₂ 1.0 eV, where HSE06 gave 4.2."]}, "notes": ["This functional's exchange is a GGA's, which makes a magnetic insulator's gap far too narrow, or closes it. In our test rev-vdW-DF2 gave NiCl₂ 1.0 eV, where HSE06 gave 4.2."], "values": {"volume_Å3_per_atom": 12.71, "density_g_per_cm3": 8.39, "formation_energy_eV_per_atom": -0.039, "band_gap_eV": 0.0, "magnetic_order": "ferromagnetic", "net_spin_moment_μB_per_formula_unit": 1.04, "largest_atomic_spin_moment_μB": 1.14}, "structure": {"cell": {"a": 4.668}, "sites": [["Fe", "4a", 0.1167, 0.1167, 0.1167], ["Ge", "4a", 0.4092, 0.4092, 0.4092]], "relaxed_in": "optB88-vdW", "starting_structure": "a measured one from the Crystallography Open Database", "before_relaxation": {"space_group": "P2_13", "cell": {"a": 4.689}, "sites": [["Fe", "4a", 0.115, 0.115, 0.115], ["Ge", "4a", 0.408, 0.408, 0.408]]}}, "measured": ["Measured at an unlisted temperature: a = 4.689 Å (Lebech et al., Journal of Physics: Condensed Matter 1, 6105, 1989; COD 1524803). The relaxed volume is 1.3% smaller. In the measured cell, the relaxed fractional coordinates put every atom within 0.02 Å of its measured place."], "notes_on_the_results": {"notes": ["Relaxed FeGe: space group P2_13, 8 atoms in the primitive cell, 12.71 Å³ per atom, 8.39 g/cm³", "Neighbours: Fe has 7 Ge (1 at 2.37, 3 at 2.42 and 3 at 2.64 Å) and 6 Fe at 2.86 Å. Ge has 7 Fe (1 at 2.37, 3 at 2.42 and 3 at 2.64 Å). The shortest Ge–Ge distance is 2.89 Å.", "Formation energy: −0.039 eV per atom, from ferromagnetic bcc Fe (space group Im-3m) and Ge (space group Fd-3m).", "Magnetism: ferromagnetic, with a net moment of 1.04 μB per formula unit (μ₀M = 0.477 T). The moments within atomic spheres, whose radii are about 0.4 of each atom's shortest bond and so grow with it, are Fe 1.14, Ge −0.05 μB.", "This is the lowest state found from 14 collinear starts. On the structure relaxed from parallel spins, rougher runs with fewer k-points give the states these energies in meV per Fe, by the share of Fe–Fe pairs that are opposed: parallel, 0; 1/3 at 2.86 Å, 2/3 at 4.28 Å and 1/3 at 4.45 Å, +23; 1/3 at 2.86 Å, 2/3 at 4.28 Å and 2/3 at 4.45 Å, +27; 2/3 at 2.86 Å, 2/3 at 4.28 Å and 2/3 at 4.45 Å (0.6 μB on Fe), +36. With each relaxed and with the full k-points, the best other state lies 15.6 meV per Fe higher. The list leaves out further states, from +40 up.", "Band gap (optB88-vdW): none, so it is a metal. The density of states at the Fermi level, averaged over about 0.1 eV, is 0.84 per eV per atom. Its spin polarisation is 81%, in favour of the minority spin."]}, "run_times": {"this_calculation": ["VASP, optB88-vdW single point, 9 runs (8 atoms): from 49 s (250 k-points, light settings) to 2.4 min (250 k-points, spin-polarised, light settings) on 16 vCPUs, summing to 13 min.", "VASP, optB88-vdW single point, 11 runs (16 atoms, spin-polarised): from 3.7 min to 42 min (both of those: 128 k-points, light settings) on 32 vCPUs, summing to 1.8 h.", "The learned potential PET-OMat, finite-difference Hessian to precondition DFT's relaxation, 3 runs: from 7 s (8 atoms) to 10 s (16 atoms) on 4 vCPUs (Intel Xeon), summing to 27 s.", "VASP, optB88-vdW relaxation (8 atoms, 250 k-points, spin-polarised, 3 steps): 4.5 min on 16 vCPUs (AMD EPYC).", "VASP, optB88-vdW relaxation, 2 runs (16 atoms, spin-polarised): 16 min (100 k-points, 4 steps) and 44 min (90 k-points, 9 steps) on 32 vCPUs (AMD EPYC).", "VASP, optB88-vdW single point with band energies (8 atoms, 432 k-points, bands at 69 k-points, spin-polarised): 4.0 min on 16 vCPUs (AMD EPYC).", "Together these used 95 vCPU-hours."]}}